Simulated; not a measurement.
{"formula": "Cs3Pu2Br7", "space_group": "Cmmm", "property": "band gap", "method": {"name": "HSE06, without phonons or spin–orbit coupling", "program": "dft", "known_error": "We have no test on such magnets, and in our tests on four magnetic dioxides of actinides HSE06 missed the measured gap by 0.3 eV on average."}, "notes": ["HSE06 with spin–orbit coupling isn't set up here for magnets.", "Spin–orbit coupling, which is left out, splits a partly filled f shell, and may change this gap markedly.", "The remaining notes are on the crystal's structure and ground state.", "A partly filled 5f shell has several states in r²SCAN, and a calculation can end in one that is up to 0.1 eV per atom above the lowest, with another gap and another ranking of the magnetic orders. In our tests, r²SCAN's volumes for metals with moments on plutonium ran from 6% too small to 10% too large. In our tests, r²SCAN put plutonium's dihalides, Pu₂Cl₅ and Pu₂Br₅ 50 to 150 meV per atom below mixtures of the metal and the trihalide. That is doubtful, since a study of the phase diagram of Pu and PuCl₃ found no lower chloride (Los Alamos report LADC-5728).", "The ground state's moments on plutonium are the spins alone, without the orbital moments that spin–orbit coupling brings. The real moments on plutonium, and their order, may be quite different, and in many such metals they vanish.", "DFT can miss strong correlation in the 5f bands of plutonium, so the real states at the Fermi level may be quite different.", "Without a U, r²SCAN+rVV10 can turn an insulating oxide or halide with moments into a metal.", "r²SCAN+rVV10 can give a metal moments that are too large, or that the real one lacks, and can choose the wrong order."], "caution": "Some of these results are doubtful; see the notes after them.", "structure": {"cell": {"a": 5.889, "b": 28.081, "c": 5.759}, "sites": [["Cs", "2a", 0, 0, 0], ["Cs", "4i", 0, 0.1871, 0], ["Pu", "4j", 0, 0.3944, 0.5], ["Br", "2c", 0.5, 0, 0.5], ["Br", "4i", 0, 0.3999, 0], ["Br", "4j", 0, 0.0991, 0.5], ["Br", "4j", 0, 0.291, 0.5]], "relaxed_in": "r²SCAN+rVV10", "starting_structure": "a calculated one from the Alexandria database"}, "values": {"band_gap_eV": 0.93, "gap_type": "direct", "valence_top_at": "Γ", "conduction_bottom_at": "Γ", "least_direct_gap_eV": 0.93, "band_gap_with_spin_orbit_eV": null}, "ground_state": {"method": "r²SCAN+rVV10", "program": "dft", "energy_above_hull_meV_per_atom": 55, "band_gap_eV": 0.0, "band_gap_with_spin_orbit_eV": 0.0, "magnetic_order": "ferromagnetic", "kind_of_order_is_decided_in_this_method": false}, "notes_on_the_results": {"notes": ["Both edges belong to the majority spin.", "HSE06's state is the lower of two that were found with the d or f orbitals filled differently, by 6 meV per atom.", "The structure was relaxed as a metal's, since r²SCAN+rVV10 leaves it no gap.", "The remaining notes are on the crystal's structure and ground state.", "The magnetic order is undecided, since the states that were compared may fill their orbitals differently.", "Spin–orbit coupling takes the ground state's density of states at the Fermi level from 0.11 to 0.23 per eV per atom."]}, "run_times": {"this_property": ["HSE06 single point with band energies, 3 runs (12 atoms, 30 k-points, bands at 7 k-points, spin-polarised): 6.3 to 12 min each on 32 vCPUs (Intel Xeon), summing to 26 min.", "PBEsol+U single point, 2 runs (12 atoms, 9 k-points, spin-polarised): 19 to 25 s each on 4 vCPUs (Intel Xeon).", "PBEsol+U search for the lowest filling of the orbitals (12 atoms, 9 k-points, spin-polarised, light settings): 3.8 min on 4 vCPUs (Intel Xeon).", "Together these used 14 vCPU-hours."]}}